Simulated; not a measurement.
{"formula": "Ba3CaF8", "space_group": "I4/mmm", "property": "dielectric response", "method": {"name": "r²SCAN perturbation theory, at 0 K", "program": "dft", "known_error": "In our tests against measurements, in r²SCAN, electronic permittivities of main-group and closed-shell compounds were typically 4% too high (65 crystals), and static ones under 20 were 4% off (85, mostly measured at room temperature)."}, "notes": ["The indices and the reflectance, at normal incidence, hold well below the gap and above the vibrations, and the polarisability is by Clausius and Mossotti's relation. A single permittivity is a mean over directions, and the single index and the reflectance follow from the mean electronic permittivity. The principal indices are listed lowest first, and the birefringence is their spread.", "Tensors have x along a and y in the plane of a and b, and a Born tensor is that of the atom at its site's listed position, with a row for each direction of the field. An element's sites are numbered in the structure's order.", "The listed frequencies are harmonic, at Γ and transverse, with each degenerate set given once. Stability away from Γ wasn't calculated.", "The remaining notes are on the crystal's structure and ground state.", "The gap of a halide in r²SCAN is typically 25 to 35% too narrow, by our tests."], "structure": {"cell": {"a": 6.019, "c": 11.979}, "sites": [["Ba", "2a", 0, 0, 0], ["Ba", "4d", 0, 0.5, 0.25], ["Ca", "2b", 0, 0, 0.5], ["F", "16m", 0.2343, 0.2343, 0.382]], "relaxed_in": "r²SCAN", "starting_structure": "a calculated one from the Alexandria database"}, "values": {"static_permittivity": 8.26, "electronic_permittivity": 2.27, "ionic_permittivity": 5.99, "refractive_index": 1.51, "principal_refractive_indices": [1.506, 1.507, 1.507], "birefringence": 0.001, "reflectance_below_the_gap": 0.041, "electronic_polarisability_Å3_per_formula_unit": 15.4, "static_permittivity_tensor": [[8.28, 0, 0], [0, 8.28, 0], [0, 0, 8.23]], "electronic_permittivity_tensor": [[2.27, 0, 0], [0, 2.27, 0], [0, 0, 2.27]], "born_charges_e": [{"site": "Ba1", "mean": 2.58, "tensor": [[2.64, 0, 0], [0, 2.64, 0], [0, 0, 2.47]]}, {"site": "Ba2", "mean": 2.58, "tensor": [[2.55, 0, 0], [0, 2.55, 0], [0, 0, 2.62]]}, {"site": "Ca", "mean": 2.41}, {"site": "F", "mean": -1.27, "tensor": [[-1.27, 0.03, -0.03], [0.03, -1.27, -0.03], [-0.02, -0.02, -1.26]]}], "infrared_active_frequencies_cm-1": [102, 121, 178, 186, 189, 198, 250, 263, 274], "permittivity_that_each_adds": [0.0, 0.02, 1.41, 1.7, 2.3, 0.18, 0.08, 0.21, 0.08], "other_optical_frequencies_cm-1": [100, 101, 126, 144, 154, 167, 176, 187, 201, 263, 265, 283, 314, 327, 337], "highest_polar_longitudinal_frequency_cm-1": 371}, "ground_state": {"method": "r²SCAN", "program": "dft", "energy_above_hull_meV_per_atom": 38, "magnetic_order": "none"}, "notes_on_the_results": {"notes": ["Of the 5.99 that the ions add to the mean permittivity, 2.30 comes from the vibration at 189 cm⁻¹ (kinetic energy 55% Ca and 43% F), 1.70 from that at 186 cm⁻¹ (70% F and 30% Ba) and 1.41 from that at 178 cm⁻¹ (41% F, 33% Ba and 25% Ca). The polar vibrations' mean frequency, weighted by what each adds and taken over inverse squares, is 188 cm⁻¹.", "The lowest optical vibration's kinetic energy is 100% F, and the highest one's 100% F.", "The structure's symmetry forbids piezoelectricity."]}, "run_times": {"this_property": ["r²SCAN DFPT Γ-point phonons, permittivity and Born charges with their ground state (12 atoms, 75 k-points, further k-points of its own for the field's response): 36 s on 16 vCPUs (Intel Xeon)."]}}